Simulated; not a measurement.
{"formula": "Ga2SnGeS6", "space_group": "Fdd2", "property": "relaxed structure and ground state", "method": {"name": "rev-vdW-DF2", "program": "VASP 6.6.1", "in_general": "The crystal is relaxed with density functional theory in VASP, a plane-wave PAW code, using rev-vdW-DF2, a nonlocal van der Waals functional, with spin. DFT starts from a learned potential's guess (PET-MAD or PET-OMat) where that lies near the starting structure, and from the starting structure too where the guess goes far. A few collinear magnetic orders are tried wherever a moment survives, and the relaxation keeps the starting symmetry unless such an order lowers it. All this is at 0 K, for perfectly ordered crystals, without zero-point energy, spin–orbit coupling or a Hubbard U. VASP gives the energies, forces and stresses, and our own optimiser moves the atoms and the cell, with the stress corrected for the finite cutoff."}, "structure": {"cell": {"a": 7.23, "b": 45.236, "c": 11.658}, "sites": [["Ga", "16b", 0.0093, 0.1843, 0], ["Ga", "16b", 0.025, 0.1339, 0.2301], ["Sn", "16b", 0.0396, 0.326, 0.1039], ["Ge", "8a", 0, 0, 0.3153], ["Ge", "8a", 0, 0, 0.8019], ["S", "16b", -0.0042, 0.0402, 0.2047], ["S", "16b", 0.0171, 0.3704, 0.924], ["S", "16b", -0.0057, 0.1438, 0.8904], ["S", "16b", 0.0089, 0.2549, 0.1801], ["S", "16b", 0.0183, 0.0394, 0.6843], ["S", "16b", 0.0913, 0.1818, 0.1882]], "relaxed_in": "rev-vdW-DF2", "starting_structure": "a calculated one from the Materials Project", "before_relaxation": {"space_group": "Fdd2", "cell": {"a": 7.259, "b": 45.747, "c": 12.06}, "sites": [["Ga", "16b", 0.0099, 0.183, 0], ["Ga", "16b", 0.0344, 0.1339, 0.2278], ["Sn", "16b", 0.0325, 0.3236, 0.0823], ["Ge", "8a", 0, 0, 0.3041], ["Ge", "8a", 0, 0, 0.7956], ["S", "16b", 0.0023, 0.0402, 0.2004], ["S", "16b", 0.0024, 0.3684, 0.9187], ["S", "16b", 0.0046, 0.1435, 0.8942], ["S", "16b", 0.0065, 0.2548, 0.1655], ["S", "16b", 0.0135, 0.0392, 0.6837], ["S", "16b", 0.0911, 0.1813, 0.1804]]}}, "values": {"volume_Å3_per_atom": 23.83, "density_g_per_cm3": 3.65, "formation_energy_eV_per_atom": -0.532, "band_gap_eV": 1.17, "least_direct_gap_eV": 1.17, "magnetic_order": "none"}, "notes_on_the_results": {"notes": ["Relaxed Ga₂SnGeS₆: space group Fdd2, 40 atoms in the primitive cell, 23.83 Å³ per atom, 3.65 g/cm³", "Neighbours: Ga1 and Ga2 have 4 S at 2.24 to 2.35 Å [GaS₄ tetrahedron, angles 98 to 121°]. Sn has 6 S at 2.87 to 3.34 Å [1 more S at 3.47 Å]. Ge1 and Ge2 have 4 S at 2.23 to 2.31 Å [GeS₄ tetrahedron, angles 99 to 121°]. S1 and S5 have 1 Ge at 2.23 to 2.25 Å, 1 Ga at 2.29 to 2.35 Å (Ge–S–Ga 99 to 105°) and 1 Sn at 2.93 to 3.15 Å. S2 has 2 Ga at 2.29 Å (100° apart) and 2 Sn at 2.91 and 3.23 Å. S3 has 2 Ga at 2.24 and 2.27 Å (103° apart). S4 has 2 Ge at 2.31 Å (103° apart) and 1 Sn at 3.34 Å. S6 has 2 Ga at 2.27 and 2.28 Å (102° apart) and 1 Sn at 2.87 Å. The shortest Ga–Ge distance is 3.50 Å, Ga–Sn 3.51 Å, Ga–Ga 3.52 Å, Ge–Ge 3.62 Å and Sn–Ge 3.81 Å.", "DFT ends in this structure both from the starting structure and from a learned potential's guess.", "Formation energy: −0.532 eV per atom, from α-Ga (space group Cmce), grey Sn (space group Fd-3m), Ge (space group Fd-3m) and orthorhombic S₈ (space group Fddd).", "Magnetism: no moments survive from a start with parallel spins.", "Band gap (rev-vdW-DF2): 1.17 eV, direct, at Γ."]}, "run_times": {"this_calculation": ["The learned potential PET-MAD, first guess at the structure, which DFT may not use (40 atoms): 12 s on 4 vCPUs (Intel Xeon).", "VASP, rev-vdW-DF2 single point, 3 runs (40 atoms): from 4.0 min (9 k-points, spin-polarised, light settings) to 6.5 min (25 k-points) on 32 vCPUs, summing to 15 min.", "The learned potential PET-OMat, finite-difference Hessian to precondition DFT's relaxation, 2 runs (40 atoms): 14 to 16 s each on 4 vCPUs (AMD EPYC).", "VASP, rev-vdW-DF2 relaxation, 2 runs (40 atoms, 9 k-points): 8.7 min (4 steps) and 18 min (5 steps) on 32 vCPUs.", "VASP, rev-vdW-DF2 single point with band energies (40 atoms, 15 k-points, bands at 51 k-points): 22 min on 32 vCPUs (Intel Xeon).", "Together these used 34 vCPU-hours."]}}